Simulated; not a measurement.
{"material": "amorphous SiO₂/largely crystalline HfO₂ with an oxide layer of 50% Ac and 50% Ce, at 3.6×10¹⁴ cations/cm²", "family": "thinner and thicker dipole layers between amorphous silica and largely crystalline hafnia", "design": {"dopant": "Ce", "codopant": "Ac", "share": 50, "cations": 4}, "added_cations_1e14_per_cm2": {"Ac": 1.81, "Ce": 1.81}, "method": "Learned potentials made this structure. NEP89 quenched the two films, and PET-MAD relaxed them, and then, with every mass set to 25 u, melted the middle of the stack at 5000 K, held it at 3200 K for 4.5 ps, cooled it to 1400 K in 9 ps and then to 100 K, and relaxed it. r²SCAN at 500 eV (PAW, Γ point, dipole correction) then relaxed it for up to 12 steps, towards 0.12 eV/Å. Atoms tagged 0 stayed where the potentials put them, and those tagged 2 moved as one body. The undoped stacks' and crystalline oxides' values were calculated beforehand in the DFT code, with the same PAW files. A threshold shift is the vacuum step of a blank, which is the same stack with a layer of HfO₂, less this stack's. The blank's layer has as many cations as this one. What HSE06 adds to the blank is taken from a blank with eight. No cell was tested for whether bonds still join the silica to the hafnia.", "check_against_measurements": "At this dose the method failed its check. With La, Al and Y, mean shifts from the blank were 0.165 V off, where predicting no shift gives 0.166, though the three came out in the measured order. From the stack with no layer, which wasn't the check's zero, they were 0.05 V off. The measured values were interpolated or scaled from other doses, and the other elements and quantities are unchecked at this one. No measured shift was compared for Ac. No measured shift was compared for Ce.", "limits": "There is no silicon channel, gate metal or fixed charge, and the layer was put at the interface by hand. The potentials have no explicit long-range electrostatics. PET-MAD's energies favour large dipoles more than r²SCAN's do, so it probably exaggerates differences between layers. The slab's free faces can set its gap. The melt's height is fixed by an assumed volume for each oxide, which the added thickness mostly repeats.", "note": "This is one small glass. Its step scatters from glass to glass by 0.6 to 1.2 V, depending on the layer, so only the mean of many is a prediction. A state's shares are as the DFT code divides it among the atoms, and another division would give other shares.", "zero_of_the_shifts": "The blank only adds HfO₂ to HfO₂, which should shift nothing, yet its vacuum step lies 0.21 ± 0.05 V from that of the stack with no layer, for an unknown cause. So the zero of these shifts is unsure by about that much, and those from the blank were mostly more negative than the measured ones.", "threshold_shift_of_all_cells_V": {"mean": -0.385, "standard_error": 0.079, "cells": 124, "mean_from_the_stack_with_no_layer": -0.179}, "r2SCAN": {"vacuum_step_hafnia_less_silica_eV": -0.727, "slab_gap_eV": 0.766, "highest_filled_state_shares": {"O": 0.94, "Si": 0.03, "Hf": 0.02, "Ce": 0.0, "Ac": 0.01}, "lowest_empty_state_shares": {"O": 0.04, "Si": 0.0, "Hf": 0.0, "Ce": 0.96, "Ac": 0.0}, "threshold_shift_V": -0.628, "largest_force_left_eV_per_angstrom": 0.632, "dopants": {"Ac": {"effective_coordination_number": 5.6, "oxygen_bond_angstrom": 2.578, "share_of_its_oxygens_on_Si": 0.43, "share_of_its_oxygens_on_Hf": 0.86}, "Ce": {"effective_coordination_number": 4.72, "oxygen_bond_angstrom": 2.236, "share_of_its_oxygens_on_Si": 0.15, "share_of_its_oxygens_on_Hf": 1.0}}, "Si_O_Si_bridges": 42, "oxygens_on_one_Si": 12, "O_O_bonds": 0}, "structure_from_the_learned_potentials": {"cell_angstrom": [10.5, 10.5, 29.0], "elements": "O O O O O O Si Si O Si Si O Si Si O O O Si O O O O O Si O Si O O O O O O Si O O Si Si Si O Si O O O O Si O O O Si O O Si Si Si O Si O O O Si O Si O O O Si O O O Si O O O Hf O Hf O O Hf O O O O O Hf Hf O O O O O O Hf O Hf O O O O Hf O O O O O O Hf Hf Hf Hf O O Hf O O O Hf Hf O O O Hf O O O Hf Hf Hf O Hf O O O Hf Hf O O Hf O O O O O Hf O O Ce Ac Ac O O Ce O O O", "tags": "01001011010111000000111110000110010111011001010100001110001000111111111121122112221212221211211211112221111212112222212221212222212112111211211111111111111", "positions_angstrom": [[6.141, 8.973, 7.79], [0.066, 4.661, 11.68], [9.391, 1.949, 9.549], [10.166, 5.298, 6.743], [0.775, 7.656, 10.303], [6.963, 2.756, 8.902], [8.349, 3.216, 9.668], [8.63, 1.122, 16.711], [1.742, 6.793, 5.971], [4.222, 8.729, 10.964], [8.683, 5.002, 7.35], [8.747, 0.118, 11.651], [9.13, 4.337, 12.322], [0.148, 8.555, 14.235], [5.403, 3.307, 6.944], [3.148, 7.397, 8.148], [1.824, 9.548, 8.473], [3.17, 6.574, 6.744], [3.683, 3.306, 8.922], [4.172, 9.455, 9.539], [4.892, 9.858, 11.891], [9.324, 3.364, 13.584], [6.178, 6.546, 13.592], [3.696, 3.239, 10.583], [4.763, 7.224, 10.758], [0.199, 6.823, 6.494], [8.494, 9.266, 7.066], [4.538, 7.1, 6.015], [6.724, 8.22, 5.494], [4.171, 1.771, 11.074], [1.699, 4.688, 13.862], [7.877, 6.436, 7.128], [0.592, 8.653, 9.06], [2.33, 3.468, 11.442], [10.077, 9.801, 9.543], [9.016, 0.387, 10.053], [1.612, 7.503, 11.653], [4.147, 0.747, 12.343], [7.638, 0.006, 9.304], [7.219, 6.621, 12.364], [2.647, 0.399, 12.937], [3.407, 5.007, 6.995], [8.854, 4.558, 8.923], [2.271, 6.042, 11.735], [5.357, 8.448, 6.433], [8.546, 5.776, 12.872], [4.016, 9.436, 6.775], [1.124, 9.718, 14.826], [8.147, 7.855, 6.284], [7.968, 3.675, 6.664], [6.979, 1.038, 6.956], [7.304, 10.127, 7.777], [2.418, 0.226, 14.548], [5.355, 5.758, 10.394], [6.849, 10.152, 13.55], [4.506, 4.257, 7.911], [0.11, 7.644, 7.896], [5.345, 5.358, 8.824], [7.154, 5.424, 19.846], [3.329, 9.028, 8.223], [9.567, 7.525, 5.516], [6.842, 2.643, 7.292], [8.204, 3.576, 11.227], [9.179, 9.156, 13.917], [2.767, 8.586, 11.621], [8.072, 9.577, 12.739], [4.626, 4.489, 11.125], [9.75, 2.222, 16.337], [6.848, 5.906, 10.959], [1.573, 4.664, 12.241], [0.702, 7.793, 12.941], [1.519, 0.709, 17.621], [10.485, 3.638, 23.504], [4.291, 7.958, 16.238], [7.627, 1.834, 17.846], [10.483, 10.329, 21.979], [5.233, 9.211, 21.691], [2.615, 4.256, 16.383], [5.319, 5.953, 18.828], [5.233, 6.489, 21.492], [5.234, 3.959, 21.682], [6.981, 3.64, 23.501], [1.631, 6.823, 17.544], [8.733, 9.214, 21.686], [1.257, 2.687, 16.678], [6.983, 5.078, 21.972], [10.486, 6.445, 23.444], [10.481, 1.196, 23.455], [5.408, 2.323, 15.901], [1.732, 9.209, 21.687], [0.14, 0.161, 19.831], [3.503, 5.351, 19.569], [1.732, 7.737, 23.076], [3.418, 10.227, 19.854], [7.764, 3.046, 14.712], [8.734, 3.964, 21.69], [4.137, 8.082, 18.203], [5.443, 0.115, 17.507], [5.378, 6.278, 16.715], [5.225, 9.542, 19.15], [5.241, 1.238, 21.495], [8.733, 6.491, 21.489], [3.48, 8.885, 23.506], [7.022, 10.433, 19.864], [6.408, 3.721, 13.63], [4.869, 1.359, 13.631], [5.71, 0.249, 15.112], [1.733, 2.49, 23.08], [8.318, 7.17, 19.581], [5.232, 7.738, 23.078], [1.499, 3.148, 18.677], [9.405, 2.733, 19.332], [10.485, 5.076, 21.972], [3.484, 6.442, 23.448], [1.738, 6.486, 21.49], [10.481, 8.886, 23.503], [3.483, 10.323, 21.978], [1.569, 5.204, 18.799], [6.982, 6.446, 23.447], [6.984, 8.887, 23.504], [8.734, 1.244, 21.495], [2.162, 1.36, 19.415], [1.735, 3.957, 21.686], [6.022, 8.739, 15.678], [3.484, 3.636, 23.503], [3.484, 5.075, 21.973], [8.732, 7.741, 23.074], [5.235, 2.492, 23.077], [3.486, 1.194, 23.447], [5.5, 2.229, 17.845], [1.729, 1.237, 21.497], [6.469, 7.846, 19.218], [3.863, 2.14, 18.85], [6.983, 10.329, 21.979], [8.797, 0.894, 19.46], [5.921, 4.136, 18.171], [0.23, 4.621, 16.957], [8.734, 2.491, 23.081], [3.686, 9.92, 15.265], [9.155, 10.338, 17.516], [6.988, 1.196, 23.455], [3.114, 6.774, 15.129], [8.47, 6.441, 17.762], [1.416, 5.838, 15.693], [7.705, 1.028, 15.41], [10.453, 7.418, 15.394], [0.7, 9.079, 17.938], [4.477, 4.436, 14.628], [7.685, 6.941, 15.546], [10.003, 8.205, 19.204], [7.846, 4.498, 16.004], [8.628, 4.225, 18.148], [10.356, 5.338, 19.759], [2.135, 1.679, 15.177], [7.701, 8.148, 12.037]]}, "structure_after_r2SCAN": {"cell_angstrom": [10.5, 10.5, 29.0], "elements": "O O O O O O Si Si O Si Si O Si Si O O O Si O O O O O Si O Si O O O O O O Si O O Si Si Si O Si O O O O Si O O O Si O O Si Si Si O Si O O O Si O Si O O O Si O O O Si O O O Hf O Hf O O Hf O O O O O Hf Hf O O O O O O Hf O Hf O O O O Hf O O O O O O Hf Hf Hf Hf O O Hf O O O Hf Hf O O O Hf O O O Hf Hf Hf O Hf O O O Hf Hf O O Hf O O O O O Hf O O Ce Ac Ac O O Ce O O O", "tags": "01001011010111000000111110000110010111011001010100001110001000111111111121122112221212221211211211112221111212112222212221212222212112111211211111111111111", "positions_angstrom": [[6.141, 8.973, 7.79], [0.202, 4.296, 11.539], [9.391, 1.949, 9.549], [10.166, 5.298, 6.743], [0.891, 7.742, 10.339], [6.963, 2.756, 8.902], [8.353, 3.208, 9.662], [9.203, 1.124, 16.541], [1.742, 6.793, 5.971], [4.397, 8.711, 10.941], [8.683, 5.002, 7.35], [8.849, 0.224, 11.644], [9.248, 4.192, 12.263], [0.535, 8.614, 14.214], [5.403, 3.307, 6.944], [3.148, 7.397, 8.148], [1.824, 9.548, 8.473], [3.17, 6.574, 6.744], [3.683, 3.306, 8.922], [4.172, 9.455, 9.539], [5.23, 9.809, 11.772], [9.372, 3.24, 13.536], [6.618, 6.822, 13.424], [3.913, 3.219, 10.574], [4.916, 7.214, 10.696], [0.199, 6.823, 6.494], [8.494, 9.266, 7.066], [4.538, 7.1, 6.015], [6.724, 8.22, 5.494], [4.552, 1.803, 11.028], [1.738, 4.716, 13.769], [7.877, 6.436, 7.128], [0.592, 8.653, 9.06], [2.633, 3.386, 11.581], [10.077, 9.801, 9.543], [9.032, 0.401, 10.036], [1.799, 7.463, 11.622], [4.622, 0.738, 12.27], [7.638, 0.006, 9.304], [7.607, 6.688, 12.192], [3.12, 0.458, 12.872], [3.407, 5.007, 6.995], [8.854, 4.558, 8.923], [2.295, 5.936, 11.53], [5.357, 8.448, 6.433], [8.873, 5.739, 12.682], [4.016, 9.436, 6.775], [1.557, 9.786, 14.716], [8.147, 7.855, 6.284], [7.968, 3.675, 6.664], [6.979, 1.038, 6.956], [7.304, 10.127, 7.777], [2.883, 0.25, 14.472], [5.54, 5.766, 10.376], [7.182, 9.827, 13.578], [4.506, 4.257, 7.911], [0.11, 7.644, 7.896], [5.345, 5.358, 8.824], [7.825, 5.566, 19.804], [3.329, 9.028, 8.223], [9.567, 7.525, 5.516], [6.842, 2.643, 7.292], [8.186, 3.539, 11.217], [9.621, 9.259, 13.801], [2.998, 8.508, 11.699], [8.435, 9.523, 12.674], [4.851, 4.473, 11.125], [10.345, 2.189, 16.159], [7.065, 5.978, 10.826], [1.658, 4.576, 12.152], [1.004, 7.677, 12.997], [2.117, 0.746, 17.55], [11.118, 3.768, 23.416], [4.585, 7.831, 16.196], [8.268, 1.882, 17.705], [11.116, 10.459, 21.89], [5.867, 9.34, 21.603], [3.023, 4.273, 16.205], [5.924, 5.862, 18.879], [5.866, 6.618, 21.404], [5.867, 4.089, 21.594], [7.614, 3.769, 23.413], [2.251, 6.874, 17.393], [9.366, 9.344, 21.598], [1.748, 2.708, 16.613], [7.616, 5.207, 21.884], [11.119, 6.575, 23.356], [11.114, 1.325, 23.367], [5.968, 2.441, 15.78], [2.366, 9.339, 21.599], [0.78, 0.235, 19.72], [4.072, 5.393, 19.539], [2.366, 7.866, 22.987], [4.06, 10.426, 19.804], [7.849, 3.098, 14.778], [9.367, 4.094, 21.602], [4.292, 8.608, 17.972], [6.114, 0.226, 17.374], [5.691, 6.325, 16.937], [5.743, 9.616, 18.976], [5.874, 1.368, 21.406], [9.366, 6.621, 21.401], [4.113, 9.015, 23.418], [7.646, 10.473, 19.744], [6.693, 4.072, 13.68], [5.436, 1.32, 13.525], [6.182, 0.097, 15.105], [2.366, 2.62, 22.992], [8.792, 7.357, 19.495], [5.866, 7.868, 22.99], [2.089, 3.218, 18.591], [10.019, 2.798, 19.226], [11.119, 5.205, 21.884], [4.117, 6.572, 23.36], [2.371, 6.616, 21.402], [11.115, 9.016, 23.414], [4.116, 10.453, 21.889], [2.162, 5.259, 18.689], [7.616, 6.575, 23.358], [7.617, 9.017, 23.416], [9.368, 1.374, 21.406], [2.764, 1.468, 19.343], [2.368, 4.087, 21.598], [6.33, 8.656, 15.76], [4.118, 3.766, 23.415], [4.117, 5.205, 21.885], [9.366, 7.871, 22.986], [5.868, 2.621, 22.988], [4.119, 1.324, 23.359], [6.109, 2.28, 17.714], [2.362, 1.367, 21.409], [6.856, 7.881, 19.091], [4.435, 2.237, 18.634], [7.617, 10.459, 21.891], [9.406, 0.965, 19.333], [6.656, 4.102, 18.272], [0.73, 4.676, 16.941], [9.367, 2.621, 22.993], [4.123, 9.914, 15.166], [9.793, 10.374, 17.391], [7.621, 1.326, 23.367], [3.515, 6.642, 14.942], [8.982, 6.581, 17.725], [1.787, 5.897, 15.576], [8.17, 0.961, 15.315], [10.867, 7.553, 15.442], [1.339, 9.16, 17.913], [4.41, 3.966, 14.182], [7.996, 6.883, 15.423], [10.584, 8.292, 19.126], [8.355, 4.503, 16.023], [9.198, 4.349, 18.118], [11.005, 5.417, 19.678], [2.712, 1.748, 15.08], [8.258, 8.148, 11.816]]}, "run_times": ["melt and quench of 2 cells with the learned potential PET-MAD, 64 runs (155 atoms): 1,849 to 4,348 s each on 4 vCPUs (AMD EPYC, Intel Xeon).", "r²SCAN relaxation, 128 runs (155 atoms): 403 to 8,822 s each on 16 vCPUs (AMD EPYC, Intel Xeon).", "HSE06 single point, 4 runs (155 atoms): 722 to 1,228 s each on 16 vCPUs (AMD EPYC, Intel Xeon)."]}